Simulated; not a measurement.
{"formula": "BaSr2F7", "space_group": "C2/m", "property": "refractive index and optical absorption", "method": {"name": "r²SCAN by independent particles, moved to HSE06's gap, without excitons, local fields, phonons or spin–orbit coupling", "program": "dft", "known_error": "We have no test on magnets, and in our tests on 54 other crystals with direct gaps over 1.2 eV, it missed the refractive index measured below the gap by 3% on average."}, "notes": ["In a magnet one shift for all transitions is crude, and those within an ion's own shell, which colour many such crystals, are missing.", "The onsets share the error of HSE06's gap. We have no test on such magnets, and in our tests on 44 magnetic insulators of 3d metals HSE06 missed the measured gap by 0.7 eV on average.", "Coordinates of k are in the reciprocal axes of the conventional cell.", "The remaining notes are on the crystal's structure and ground state.", "Where the moments lie on non-metals, the gap in r²SCAN can be far narrower than a hybrid functional's.", "r²SCAN can choose the wrong magnetic order, or give one to a crystal that really has none."], "caution": "The crystal's structure or ground state is in some doubt; see the notes after the results.", "values": {"refractive_index_at_long_wavelengths": 1.61, "electronic_permittivity": 2.66, "refractive_index_at_589_nm": 1.76, "refractive_index_at_589_nm_by_polarisation": {"at 44° from a": 1.46, "along b": 1.47, "at 42° from c": 2.34}, "birefringence_at_long_wavelengths": 0.476, "birefringence_at_589_nm": 0.872, "abbe_number": 3.0, "onset_of_direct_absorption_at_1_per_μm_eV": 2.82, "onset_above_band_gap_eV": 0.06, "onset_of_direct_absorption_at_10_per_μm_eV": 2.86, "direct_absorption_at_589_nm_per_μm": 0, "efficiency_of_an_ideal_solar_cell_0.5_μm_thick_by_direct_absorption_percent": 6.6}, "structure": {"cell": {"a": 7.273, "b": 4.216, "c": 11.528, "beta": 91.97}, "sites": [["Ba", "2a", 0, 0, 0], ["Sr", "4i", 0.3498, 0, 0.3026], ["F", "2d", 0, 0.5, 0.5], ["F", "4i", 0.0117, 0, 0.2333], ["F", "4i", 0.3075, 0, 0.6391], ["F", "4i", 0.3386, 0, 0.0863]], "relaxed_in": "r²SCAN", "starting_structure": "a calculated one from the Alexandria database"}, "ground_state": {"method": "r²SCAN", "program": "dft", "energy_above_hull_meV_per_atom": 66, "magnetic_order": "ferromagnetic", "kind_of_order_is_decided_in_this_method": false}, "notes_on_the_results": {"notes": ["Every transition is moved up by 1.14 eV, which makes the least direct gap 2.82 eV, as in HSE06. The band gap in HSE06 is 2.76 eV, and without phonons nothing is absorbed between the two.", "The transition across r²SCAN's least direct gap, at the zone-boundary point k = (1, 0, −0.5), is weak: its Kane energy 2|p|²/m is 0.67 eV, as a mean over polarisations. No transition at that point up to 3.0 eV higher has a mean Kane energy of 1 eV. But absorption is strong just above that gap, so the transition across the least direct gap doesn't describe the edge.", "Some polarisation reaches 1 per μm at 2.82 eV, and at 3.18 eV all of them do, a spread of 0.36 eV. The first polarisation lies at 42° from c and the last at 41° from c, 83° apart.", "Up to 10 eV, the mean ε₂, smoothed by 0.1 eV, has a peak of 8.4 at 2.9 eV.", "The mean indices, the absorption, its onsets and the efficiency are from n and k averaged over the three principal polarisations, whose permittivities are the eigenvalues of the complex tensor. The electronic permittivity is the mean of those eigenvalues in the static limit, and so needn't be the mean index squared.", "Sunlight (AM1.5G) offers 3.4 mA/cm² above the band gap of 2.76 eV, of which a film 500 nm thick on a mirror, with no reflection at its front, absorbs 2.9 by direct transitions. With only the radiative loss of a perfect absorber with that gap, a film's efficiency would be 6.6%.", "The remaining notes are on the crystal's structure and ground state.", "The crystal's relaxation began in space group R-3m with 10 atoms in the primitive cell, and didn't keep that symmetry.", "The magnetic order is undecided, since the lowest states are too close to rank with confidence.", "The gap depends on the order: in r²SCAN and on the same k-points, another state, with opposed spins and no net moment, has a gap that is 0.09 eV wider."]}, "run_times": {"this_property": ["HSE06 single point with band energies (10 atoms, 42 k-points, bands at 5 k-points, spin-polarised): 26 s on 16 vCPUs (AMD EPYC).", "r²SCAN single point with independent-particle optics (10 atoms, 225 k-points, 91 bands, k·p interpolation between the k-points, spin-polarised): 33 s on 16 vCPUs (AMD EPYC).", "r²SCAN single point with independent-particle optics (10 atoms, 225 k-points, 1 k-point for the optics, 31 empty bands, spin-polarised): 24 s on 16 vCPUs (AMD EPYC).", "Together these used 22 vCPU-minutes."]}}